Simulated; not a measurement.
{"formula": "KCdBe2F8", "space_group": "C2/m", "property": "relaxed structure and formation energy", "method": {"name": "r²SCAN", "program": "dft", "known_error": "On oxides and halides in our tests, it missed measured formation enthalpies by 0.07 eV per atom and volumes by 1% on average. Its competing phases and elements may have used any of our builds. Put on one zero, their energies agreed within 0.13 meV per atom in nine of ten, but about one magnetic run in fifty ended in another state."}, "notes": ["DFT took every step of the relaxation. No distortion of lower symmetry was looked for, except any that an order of spins or orbitals brings, so the crystal may be unstable against one.", "The hull is built from a list of measured and predicted phases of these elements, in the same method. Most of those were relaxed by a learned potential and then loosely by DFT, which in a few left the potential's cell as it was.", "A label such as F1 counts that element's sites, in the structure's order.", "The formation energy is relative to bcc K, hcp Cd, hcp Be and F₂ molecules.", "Our list of phases has no other structure of this formula, so none was compared.", "Where the moments lie on non-metals, the gap in r²SCAN can be far narrower than a hybrid functional's.", "r²SCAN can choose the wrong magnetic order, or give one to a crystal that really has none."], "caution": "Some of these results are doubtful; see the notes after them.", "structure": {"cell": {"a": 8.558, "b": 5.763, "c": 7.616, "beta": 127.55}, "sites": [["K", "2a", 0, 0, 0], ["Cd", "2c", 0, 0, 0.5], ["Be", "4i", 0.4604, 0, 0.6955], ["F", "4i", 0.2549, 0, 0.4714], ["F", "4i", 0.3838, 0, 0.8447], ["F", "8j", 0.0807, 0.2811, 0.7452]], "relaxed_in": "r²SCAN", "before_relaxation": {"source": "a calculated one from the Alexandria database", "space_group": "C2/m", "cell": {"a": 8.168, "b": 5.657, "c": 7.859, "beta": 110.54}, "sites": [["K", "2a", 0, 0, 0], ["Cd", "2c", 0, 0, 0.5], ["Be", "4i", 0.4528, 0, 0.7206], ["F", "4i", 0.2854, 0, 0.5514], ["F", "4i", 0.3839, 0, 0.8929], ["F", "8j", 0.0566, 0.2687, 0.7325]]}}, "values": {"formation_energy_eV_per_atom": -2.865, "energy_above_hull_meV_per_atom": 50, "cohesive_energy_eV_per_atom": 4.24, "band_gap_eV": 1.14, "gap_is_direct": false, "least_direct_gap_eV": 1.19, "density_g_per_cm3": 3.59, "volume_Å3_per_atom": 12.41, "magnetic_order": "ferromagnetic", "kind_of_order_is_decided_in_this_method": false, "net_moment_μB_per_formula_unit": 1.0, "dimensions_of_bonding": 3, "is_polar": false, "nearest_neighbours_Å": {"Be–F": 1.52, "Cd–F": 2.24, "K–F": 2.85}, "neighbours": {"K": "14 F at 2.85 to 3.12 Å", "Cd": "8 F (4 at 2.24, 2 at 2.32 and 2 at 2.68 Å)", "Be": "4 F (2 at 1.52, 1 at 1.53 and 1 at 1.62 Å) [BeF₄ tetrahedron, angles 96 to 115°]", "F1": "1 Be at 1.53 Å, 1 Cd at 2.32 Å and 1 K at 2.85 Å", "F2": "1 Be at 1.62 Å, 1 Cd at 2.68 Å and 2 K at 3.04 Å", "F3": "1 Be at 1.52 Å, 1 Cd at 2.24 Å and 2 K at 2.92 and 3.12 Å"}, "shortest_distances_of_other_pairs_Å": {"Cd–Be": 3.25, "Be–Be": 3.43, "K–Be": 3.58, "K–Cd": 3.81}, "lowest_mixture_of_other_formulas": [{"formula": "KBe2F5", "space_group": "C2", "share_of_atoms": 0.667, "formation_energy_eV_per_atom": -3.43, "structure_is_by_analogy": true}, {"formula": "CdF2", "space_group": "Fm-3m", "share_of_atoms": 0.25, "formation_energy_eV_per_atom": -2.495, "structure_is_from": "the Materials Project"}, {"formula": "F2", "space_group": "C2/c", "share_of_atoms": 0.083, "formation_energy_eV_per_atom": -0.048, "structure_is_from": "the Materials Project"}], "energy_above_that_mixture_meV_per_atom": 50}, "notes_on_the_results": {"notes": ["Another state ties with parallel spins, which are shown by convention.", "The lowest orders that were compared lie within 1 meV per magnetic atom of each other, so in this method the crystal would order only below about 10 K, if at all, unless other pairs of spins couple more strongly.", "The crystal's relaxation moved far from the starting structure.", "Through its 8 F, Cd shares edges with 2 Be, and corners with 4 Be. Through its 4 F, Be shares an edge with 1 Cd, and corners with 2 Cd. That count leaves out K.", "Started from a learned potential's guess instead, DFT relaxes the crystal into another form, which isn't clearly lower.", "The magnetic order is undecided, since the lowest states are too close to rank with confidence.", "The gap depends on the order: in r²SCAN and on the same k-points, another state, with opposed spins and no net moment, has a gap that is 0.06 eV wider.", "The band gap is indirect, from the zone-boundary point k = (0, 0, 0.5) to the zone-boundary point k = (1, 0, −1). Both edges of the gap belong to the minority spin. The least direct gap within one spin lies at a point near k = (0.62, 0, −0.75). Here k is in the reciprocal axes of the conventional cell."]}, "run_times": {"relaxation_and_ground_state": ["The learned potential PET-MAD, first guess at the structure, which DFT may not use (12 atoms): 17 s on 4 vCPUs (AMD EPYC).", "r²SCAN single point, 19 runs: from 5 s (12 atoms, 108 k-points, light settings) to 28 s (24 atoms, 24 k-points, spin-polarised, light settings) on 4 vCPUs, summing to 5.5 min.", "r²SCAN single point, 16 runs: from 5 s (24 atoms, 24 k-points, spin-polarised, light settings) to 32 s (12 atoms, 500 k-points, spin-polarised) on 16 vCPUs, summing to 3.5 min.", "r²SCAN relaxation, 6 runs (spin-polarised): from 9 s (12 atoms, 45 k-points, 2 steps) to 35 s (12 atoms, 240 k-points, 7 steps) on 16 vCPUs (Intel Xeon), summing to 1.9 min.", "r²SCAN single point, 2 runs (12 atoms, spin-polarised, light settings): 47 s (45 k-points) and 2.2 min (120 k-points) on 4 vCPUs (Intel Xeon).", "r²SCAN single point with band energies, 2 runs (12 atoms, 288 k-points, spin-polarised): 15 s (bands at 114 k-points) and 15 s (bands at 22 k-points) on 16 vCPUs (Intel Xeon).", "Together these used 2.2 vCPU-hours."]}}